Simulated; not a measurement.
{"subject": "A step of wet etching: the Sc–N bond of ScF₂(H₂O)–NHSc(OH)₂(H₂O), attacked in water by H₃O⁺ (hydrolysis), with 3 further water molecules", "context": "The cluster is a free molecule that stands for one site of ScN, with no lattice to hold it. A metal starts with at most four neighbours here, fewer than it has in many solids, and so may react far more easily than its film. Its levels include its uptake of water, which is taken to be fast, so they aren't like for like with a nonmetal's. It can take up only the case's own few waters, which it shares with any second metal, so it may still have too few. The etchant is met in acid baths. Clusters and etchants are crossed systematically, so this needn't be a workable etch, and one step's rate isn't a film's etch rate.", "cluster_smiles": "[OH][Sc]([OH])(<-[OH2])[NH:2][Sc:1](<-[OH2])([F])[F]", "etchant_smiles": "[OH3+:3]", "numbered_atoms": "1 is the centre, 2 leaves it, and 3 or an atom like it attacks. Protons on N, O, S and halogens are free to move, so the names are of the starting forms.", "total_charge": 1, "method": {"search": "A learned potential (OrbMol-v2), with a correction for the solvent that we fitted to DFT, searched at random for the complexes, intermediates and saddles, with protons passing directly or by way of the other molecules. It kept only paths on which the named etchant breaks the named bond, though a water may bind the centre too, and which leave the cluster's other bonds whole. So an attack by another of the molecules, on another bond or on a capping group may be faster. It also left out structures with a further bridge to a metal, which can be much lower. Most of that search ran on a quicker network that we taught to copy the potential, which then refined the lowest. A second search tried more of the waters on each metal, and other ways of sharing them and their protons, at the minima and saddles of the likelier paths, and a third did so again at those that then seemed to decide the barrier. DFT converged those that seemed clearly lower, and ωB97M-V chose among them. B3LYP-D4 binds each of a metal's ligands about 10 kJ/mol more weakly than ωB97M-V. That, and its liking for H₃O⁺, were then allowed for in choosing those forms, the paths and the side wells. All structures are closed shells, so no path by way of radicals, or of the solid's own electrons and holes, was searched.", "structures_and_vibrations": "B3LYP-D4 in PySCF, in a C-PCM continuum of water with SMD's radii (but at least 2 Å for metals), then converged the lowest candidates, followed each saddle downhill to both its ends by relaxations in short steps, and gave the vibrations, by differences of its forces. Its basis is def2-SVP on H to F, and def2-TZVP on heavier atoms without the main groups' f functions, with diffuse functions on N, chalcogens and halogens. Every structure, vibration and energy here is from DFT or beyond. ", "energies": "Final energies are single points by PySCF, in the def2-TZVPD basis with density fitting, in SMD's continuum of water at 25 °C, with SMD18's radii for Br and I and at least 2 Å for each metal. Elements past Kr have def2's scalar-relativistic core potentials, and there is no other relativity, no spin–orbit coupling and no counterpoise correction. The second continuum is C-PCM, with 1.2 times the van der Waals radii (1.32 Å for H, and at least 2.4 Å for metals) and no surface tensions. The values in a vacuum are on the same structures. There most ions with two or more negative charges don't bind their last electrons, which only the basis holds in. CCSD(T) is a composite estimate of its basis limit in a vacuum, with ωB97M-V's solvation energy added: Hartree–Fock in quadruple zeta, MP2's correlation extrapolated from triple and quadruple zeta (both by PySCF), and Psi4's DLPNO-CCSD(T) less its local MP2 in triple zeta, with its normal cut-offs, but for a tight one on pairs and looser ones on triples. The bases are jun-cc-pV(n+d)Z for H, B to F and Al to Cl, cc-pwCVnZ for the d block, and aug-cc-pwCVnZ less its highest diffuse shell for the heavier p block, with core potentials from Cu on. The d block's outer cores and the heavier p block's d shells are correlated, and other cores are frozen. On 14 small reactions of ours, the local approximation was 0.014 eV (0.6% of their mean size) from canonical CCSD(T) on average, and at most 0.04 eV (3%), and bound every complex a little too weakly.", "charges_and_bond_orders": "Charges, Wiberg's bond orders (both in intrinsic atomic orbitals) and frontier levels are ωB97M-V's in SMD. Atoms are numbered by their lines in that point's own structure, and angles are in degrees.", "free_energies": "A free energy adds to each method's energy the zero-point and thermal terms of a rigid rotor and harmonic oscillator, with Grimme's free-rotor entropy for soft modes, at 1 mol/L. Each state is the lowest arrangement that was found for it, with no symmetry number or entropy of conformers, so values are for one bond. Changes of conformer and of hydrogen bonds, the moves of protons away from an intermediate's centre or within the reactants' and products' complexes, and a metal's uptake of water are all taken to be fast.", "barriers_and_rates": "The barrier is the largest rise in free energy along the path, from the separate reactants, their complex, or any intermediate that is reached before that rise's top. B3LYP-D4, with estimated thermal terms, judges which minima off the path are so reached. But where such a minimum seemed deep enough to raise the barrier, and its way in lay within about 30 kJ/mol of that top, ωB97M-V at 25 °C settles it for all methods. Every method's barrier is along the path that is lowest by ωB97M-V, which needn't be its own lowest. Rates are Eyring's, with no tunnelling or recrossing. The continuum is that of pure water at 25 °C at every temperature, which is a rough stand-in for a hot or concentrated bath, and its own entropy is counted in the energy. Bringing molecules together costs a gas's entropy here, so a barrier from the separate reactants probably grows too fast with temperature, by roughly 15 kJ/mol in 100 K, and these rates give no reliable activation energy."}, "known_errors": "These calculations missed their check against measurements, in every method. On 31 measured rates of molecules in water, ωB97M-V's barriers are 13 kJ/mol (17%) off on average, which is over a hundredfold in rate. It orders 49 of 53 clearly different pairs of molecules' rates rightly, but its differences are about as far off as the measured ones are large. Against 19 etch rates of Si, Ge and their compounds, each taken as one site's barrier, it's 27 kJ/mol (30%) off, and orders only 16 of 21 clear pairs rightly, so it doesn't predict selectivities. Its 22 activation energies are 30 kJ/mol (51%) too low on average. No molecule tested an oxidation, fluoride's attack on Si, or any bond of Si or Ge but Si–O, and nothing tested HfO₂, ZrO₂, a low-k film or any III–V compound but AlN. For metals, ωB97M-V's barriers are 15 kJ/mol (29%) too low on average for eight exchanges on dissolved Al and Ga. Against nine etch rates of metals' oxides they are 44 (54%) too low, and order only 8 of 14 clear pairs rightly. Water's own path also runs in such a bath, so a barrier above water's doesn't mean that this etchant slows the step. In our own tests, three new searches in place of the one, with an earlier and less thorough way of following them up, moved 102 barriers by 4 kJ/mol (6%) on average, 13 of them by over 10, and by at most 26. Converging and vibrating the structures again in a triple-zeta basis on every atom moved 21 smaller cases' barriers by 1.2 kJ/mol (1.4%) on average, and by at most 4. The forces leave out the grid's response. Adding it, on a finer grid, moved 34 structures' free energies by 0.3 kJ/mol on average (0.4% of a typical barrier), and by at most 3.", "separate_reactants": {"about": "The zero of every level is the cluster alone at 1 mol/L, and the etchant together with its waters at 1 mol/L, each in the continuum. The cluster's form has NH₂(Sc)(Sc) and OH(Sc) in place of the named form's NH(Sc)(Sc) and OH₂(Sc), since none was found that is clearly lower by ωB97M-V. Its metal has taken up no more water there, so the other levels include any that it then binds.", "cluster": {"centre": "Sc6", "centre's_charge": 1.55, "centre's_neighbours": [{"atoms": "Sc6–N5", "group": "NH₂(Sc), which leaves", "length_ang": 2.152, "bond_order": 0.49, "charge": -1.04, "hydrogen_bonds_accepted": 0}, {"atoms": "Sc6–O7", "group": "OH", "length_ang": 1.992, "bond_order": 0.63, "charge": -0.88, "hydrogen_bonds_accepted": 1, "angle_from_the_leaving_atom": 104}, {"atoms": "Sc6–F8", "group": "F", "length_ang": 1.918, "bond_order": 0.66, "charge": -0.62, "hydrogen_bonds_accepted": 0, "angle_from_the_leaving_atom": 110}, {"atoms": "Sc6–F9", "group": "F", "length_ang": 1.91, "bond_order": 0.67, "charge": -0.62, "hydrogen_bonds_accepted": 0, "angle_from_the_leaving_atom": 107}], "highest_filled_eV": -10.775, "lowest_empty_eV": 0.477}, "etchant_with_its_waters": {"molecules": "H₃O⁺ + 3 H₂O", "highest_filled_eV": -12.24, "imaginary_modes_counted_as_real_per_cm": ["30i"]}}, "mechanism": "hydrolysis, in which the metal's uptake of water isn't counted as a step of its own", "lowest_path_found": [{"point": "the reactants' complex", "molecules": "Sc₂H₁₆NO₈F₂⁺", "free_energy_at_25_C_kJ_per_mol": {"ωB97M-V": -136.8, "PBE0-D3(BJ)": -106.5, "r²SCAN-D4": -122.6, "LC-ωPBE-D3(BJ)": -122.0, "ωB97M-V in C-PCM": -167.6}, "energy_without_thermal_terms_by_ωB97M-V_kJ_per_mol": -207.7, "centre": "Sc6", "centre's_charge": 1.43, "centre's_neighbours": [{"atoms": "Sc6–N5", "group": "NH₂(Sc), which leaves", "length_ang": 2.198, "bond_order": 0.47, "charge": -0.99, "hydrogen_bonds_accepted": 0}, {"atoms": "Sc6–O7", "group": "OH₂", "length_ang": 2.225, "bond_order": 0.3, "charge": -0.76, "hydrogen_bonds_accepted": 0, "angle_from_the_leaving_atom": 92}, {"atoms": "Sc6–F8", "group": "F", "length_ang": 1.942, "bond_order": 0.64, "charge": -0.63, "hydrogen_bonds_accepted": 0, "angle_from_the_leaving_atom": 100}, {"atoms": "Sc6–F9", "group": "F", "length_ang": 1.944, "bond_order": 0.63, "charge": -0.63, "hydrogen_bonds_accepted": 0, "angle_from_the_leaving_atom": 95}, {"atoms": "Sc6–O11", "group": "OH₂", "length_ang": 2.277, "bond_order": 0.28, "charge": -0.7, "hydrogen_bonds_accepted": 0, "angle_from_the_leaving_atom": 170}, {"atoms": "Sc6–O12", "group": "OH₂", "length_ang": 2.233, "bond_order": 0.29, "charge": -0.76, "hydrogen_bonds_accepted": 0, "angle_from_the_leaving_atom": 87}]}, {"point": "saddle 1", "what": "Between the two ends of its descents, Sc6–N5 breaks and H26 moves from O12 to N5.", "unstable_mode_per_cm": "168i", "that_mode_mostly_changes": ["N5–H26", "N5–Sc6"], "free_energy_at_25_C_kJ_per_mol": {"ωB97M-V": -76.4, "PBE0-D3(BJ)": -56.8, "r²SCAN-D4": -75.7, "LC-ωPBE-D3(BJ)": -65.2, "ωB97M-V in C-PCM": -104.7}, "energy_without_thermal_terms_by_ωB97M-V_kJ_per_mol": -147.9, "centre": "Sc6", "centre's_charge": 1.5, "centre's_neighbours": [{"atoms": "Sc6–N5", "group": "NH₂(Sc), which leaves", "length_ang": 2.91, "bond_order": 0.11, "charge": -0.99, "hydrogen_bonds_accepted": 1}, {"atoms": "Sc6–O7", "group": "OH₂", "length_ang": 2.14, "bond_order": 0.39, "charge": -0.74, "hydrogen_bonds_accepted": 0, "angle_from_the_leaving_atom": 93}, {"atoms": "Sc6–F8", "group": "F", "length_ang": 1.925, "bond_order": 0.64, "charge": -0.62, "hydrogen_bonds_accepted": 0, "angle_from_the_leaving_atom": 78}, {"atoms": "Sc6–F9", "group": "F", "length_ang": 1.899, "bond_order": 0.72, "charge": -0.58, "hydrogen_bonds_accepted": 0, "angle_from_the_leaving_atom": 163}, {"atoms": "Sc6–O11", "group": "OH₂", "length_ang": 2.177, "bond_order": 0.34, "charge": -0.76, "hydrogen_bonds_accepted": 0, "angle_from_the_leaving_atom": 83}, {"atoms": "Sc6–O12", "group": "OH₂", "length_ang": 2.175, "bond_order": 0.34, "charge": -0.76, "hydrogen_bonds_accepted": 0, "angle_from_the_leaving_atom": 60}], "other_changing_bonds": [{"atoms": "N5–H26", "length_ang": 1.596, "bond_order": 0.21}, {"atoms": "O12–H26", "length_ang": 1.051, "bond_order": 0.61}]}, {"point": "the products' complex", "molecules": "ScH₈O₄F₂⁺ + ScH₈NO₄", "free_energy_at_25_C_kJ_per_mol": {"ωB97M-V": -177.9, "PBE0-D3(BJ)": -156.3, "r²SCAN-D4": -173.4, "LC-ωPBE-D3(BJ)": -168.9, "ωB97M-V in C-PCM": -211.7}, "energy_without_thermal_terms_by_ωB97M-V_kJ_per_mol": -250.4, "centre": "Sc6", "centre's_charge": 1.45, "centre's_neighbours": [{"atoms": "Sc6–N5", "group": "NH₃(Sc), which leaves", "length_ang": 6.477, "bond_order": 0, "charge": -0.82, "hydrogen_bonds_accepted": 0}, {"atoms": "Sc6–O7", "group": "OH₂", "length_ang": 2.191, "bond_order": 0.33, "charge": -0.74, "hydrogen_bonds_accepted": 0}, {"atoms": "Sc6–F8", "group": "F", "length_ang": 1.933, "bond_order": 0.65, "charge": -0.62, "hydrogen_bonds_accepted": 0}, {"atoms": "Sc6–F9", "group": "F", "length_ang": 1.938, "bond_order": 0.63, "charge": -0.63, "hydrogen_bonds_accepted": 0}, {"atoms": "Sc6–O11", "group": "OH₂", "length_ang": 2.195, "bond_order": 0.33, "charge": -0.75, "hydrogen_bonds_accepted": 0}, {"atoms": "Sc6–O12", "group": "OH₂", "length_ang": 2.23, "bond_order": 0.3, "charge": -0.7, "hydrogen_bonds_accepted": 0}, {"atoms": "Sc6–O13", "group": "OH₂", "length_ang": 2.142, "bond_order": 0.4, "charge": -0.73, "hydrogen_bonds_accepted": 0}]}], "barrier": {"at_25_C_kJ_per_mol": {"ωB97M-V": 60.5, "PBE0-D3(BJ)": 49.7, "r²SCAN-D4": 46.9, "LC-ωPBE-D3(BJ)": 56.7, "ωB97M-V in C-PCM": 62.9}, "range_over_the_methods_kJ_per_mol": 16.0, "that_range_as_percent_of_ωB97M-V's_barrier": 26, "by_ωB97M-V_it_runs": "from the reactants' complex to saddle 1", "its_parts_by_ωB97M-V_kJ_per_mol": {"energy_in_a_vacuum": 47.4, "the_continuum": 12.4, "zero_point_energy": -4.9, "thermal_enthalpy": -4.4, "minus_T_times_entropy": 9.9}, "the_same_rise_by_the_structures'_B3LYP-D4_kJ_per_mol": 56.1}, "rates": [{"celsius": 25, "barrier_by_ωB97M-V_kJ_per_mol": 60.5, "log10_of_the_rate_per_second_with_1_mol_per_L_of_etchant": {"ωB97M-V": 2.2, "PBE0-D3(BJ)": 4.1, "r²SCAN-D4": 4.6, "LC-ωPBE-D3(BJ)": 2.9, "ωB97M-V in C-PCM": 1.8}}, {"celsius": 80, "barrier_by_ωB97M-V_kJ_per_mol": 62.4, "log10_of_the_rate_per_second_with_1_mol_per_L_of_etchant": {"ωB97M-V": 3.6, "PBE0-D3(BJ)": 5.2, "r²SCAN-D4": 5.6, "LC-ωPBE-D3(BJ)": 4.2, "ωB97M-V in C-PCM": 3.3}}, {"celsius": 160, "barrier_by_ωB97M-V_kJ_per_mol": 65.4, "log10_of_the_rate_per_second_with_1_mol_per_L_of_etchant": {"ωB97M-V": 5.1, "PBE0-D3(BJ)": 6.4, "r²SCAN-D4": 6.7, "LC-ωPBE-D3(BJ)": 5.5, "ωB97M-V in C-PCM": 4.8}}], "net_reaction": {"about": "That bond's reaction with the neutral reagent, between separate molecules in the continuum with no explicit water, each at 1 mol/L but for water, which is pure. The form of [OH][Sc]([OH])(<-[OH2])[NH][Sc](<-[OH2])([F])[F] that is used has NH₂(Sc)(Sc) and OH(Sc) in place of the named form's NH(Sc)(Sc) and OH₂(Sc), since none was found that is clearly lower by ωB97M-V. The form of [NH2][Sc]([OH])([OH])<-[OH2] that is used has NH₃(Sc) and OH(Sc) in place of the named form's NH₂(Sc) and OH₂(Sc), since none was found that is clearly lower by ωB97M-V. Against eight measured equilibria, ωB97M-V's net reactions are 28 kJ/mol (109%) too favourable for the four in which HF replaces a borate's OH, and 6 (47%) off on average for the rest.", "smiles": "O + [OH][Sc]([OH])(<-[OH2])[NH][Sc](<-[OH2])([F])[F] >> [NH2][Sc]([OH])([OH])<-[OH2] + [OH][Sc](<-[OH2])([F])[F]", "free_energy_at_25_C_kJ_per_mol": {"ωB97M-V": -51.0, "PBE0-D3(BJ)": -43.7, "r²SCAN-D4": -49.2, "LC-ωPBE-D3(BJ)": -48.1, "CCSD(T)": -48.8, "ωB97M-V in C-PCM": -48.9}, "energy_without_thermal_terms_by_ωB97M-V_kJ_per_mol": -22.0}, "starts_in_the_search": 11681, "series": ["MF₂(H₂O)–NHM(OH)₂(H₂O), in which what changes is the element M", "ScF₂(H₂O)–NHSc(OH)₂(H₂O) with each etchant"], "structures_ang": {"the separate cluster": ["O -0.539 1.293 -2.183", "Sc 0.206 -0.291 -1.379", "O 0.479 -1.817 -2.525", "O 1.953 0.216 -0.275", "N -1.124 -0.804 0.246", "Sc -0.887 0.396 2.017", "O 1.046 0.877 2.007", "F -1.377 -0.634 3.559", "F -2.022 1.917 1.810", "H -0.835 1.536 -3.070", "H 0.369 -1.975 -3.472", "H 2.707 -0.392 -0.223", "H 1.711 0.511 0.684", "H -0.991 -1.793 0.490", "H -2.097 -0.730 -0.074", "H 1.401 1.692 2.391"], "the reactants' complex": ["O -0.811 -1.481 -1.268", "Sc 0.635 -0.097 -1.291", "O 1.869 -0.941 0.033", "O -0.363 1.124 -2.923", "N -0.282 1.266 0.153", "Sc -1.162 0.545 2.034", "O -1.830 -1.356 1.090", "F -0.492 1.907 3.244", "F -2.918 1.316 1.712", "O 2.287 1.371 -1.781", "O -1.917 -0.570 3.870", "O 0.716 -0.626 2.323", "O 1.503 -1.080 -3.139", "H -1.465 -1.585 -1.973", "H -1.606 -0.294 4.748", "H -1.216 1.552 -2.746", "H -0.442 0.724 -3.804", "H -1.008 1.821 -0.314", "H -2.784 -1.527 1.071", "H -1.493 -1.468 0.133", "H 2.888 1.644 -1.069", "H 2.071 2.180 -2.272", "H 1.253 -0.774 1.470", "H -1.878 -1.540 3.869", "H 2.831 -0.851 0.046", "H 1.338 -0.305 2.993", "H 0.439 1.947 0.414", "H 1.431 -2.045 -3.218", "H 2.409 -0.858 -3.405"], "saddle 1": ["O 0.198 1.725 -0.879", "Sc -1.058 0.198 -0.544", "O -2.428 0.770 -2.268", "O -2.471 1.637 0.493", "N -0.234 -0.413 1.349", "Sc 2.602 -0.776 0.806", "O 2.272 -1.196 -1.266", "F 2.050 -2.565 1.251", "F 4.489 -0.846 0.998", "O -0.195 -1.194 -1.721", "O 2.467 1.297 0.155", "O 1.948 0.021 2.721", "O -2.832 -1.167 -0.149", "H 0.161 2.333 -1.630", "H -2.877 1.631 -2.246", "H -3.160 1.280 1.076", "H -2.100 2.405 0.957", "H -0.397 -1.413 1.510", "H -2.089 0.670 -3.172", "H 1.255 -1.240 -1.515", "H -0.576 -2.074 -1.849", "H 2.691 -0.603 -1.909", "H 2.027 -0.564 3.491", "H 2.645 1.977 0.821", "H 1.565 1.542 -0.290", "H 0.977 -0.096 2.339", "H -0.843 0.055 2.031", "H -2.679 -1.994 0.335", "H -3.410 -1.399 -0.893"], "the products' complex": ["O 0.722 0.263 -1.942", "Sc 1.168 1.378 -0.332", "O -0.702 1.753 0.219", "O 2.417 2.563 -1.701", "N 2.015 2.977 1.124", "Sc -1.453 -2.437 0.339", "O -1.705 -0.433 1.190", "F -1.375 -4.153 -0.546", "F -1.792 -3.079 2.136", "O 1.907 -0.093 0.802", "O -1.236 -1.334 -1.545", "O -3.622 -2.337 -0.170", "O 0.675 -2.303 0.540", "H -4.125 -3.166 -0.226", "H -0.967 2.510 0.760", "H 2.964 3.348 -1.541", "H 2.459 2.376 -2.652", "H 3.038 2.976 1.183", "H -1.337 0.437 0.815", "H -1.739 -0.336 2.153", "H 2.164 0.052 1.724", "H 1.334 -0.053 -2.621", "H -4.188 -1.712 0.312", "H -0.449 -0.700 -1.729", "H -2.022 -0.930 -1.942", "H 1.742 3.934 0.882", "H 1.672 2.812 2.075", "H 1.188 -1.413 0.659", "H 1.246 -2.900 0.034"]}, "run_times": ["search by a learned potential (OrbMol-v2) plus a model of solvation (29 atoms): 658 s on 32 vCPUs (AMD EPYC).", "convergence of saddles, with the descents to their ends, by B3LYP-D4 in C-PCM water, in PySCF, 2 runs (29 atoms): 1,140 to 1,390 s each on 16 vCPUs (AMD EPYC, Intel Xeon).", "relaxation of the lowest candidates by B3LYP-D4 in C-PCM water, in PySCF, 3 runs (29 atoms): 479 to 934 s each on 16 vCPUs (AMD EPYC, Intel Xeon).", "search by a learned potential (OrbMol-v2) plus a model of solvation, 10 runs (11 to 29 atoms): 44 to 759 s each on 16 vCPUs (AMD EPYC, Intel Xeon).", "vibrations by B3LYP-D4 in C-PCM water, in PySCF, 3 runs (29 atoms): 710 to 1,155 s each on 32 vCPUs (AMD EPYC, Intel Xeon).", "def2-TZVPD single points in PySCF, in four functionals in SMD water, and in ωB97M-V also in C-PCM and a vacuum, 5 runs (29 atoms): 915 to 1,090 s each on 8 vCPUs (AMD EPYC, Intel Xeon).", "relaxation of the lowest candidates by B3LYP-D4 in C-PCM water, in PySCF (16 atoms): 419 s on 8 vCPUs (AMD EPYC).", "vibrations by B3LYP-D4 in C-PCM water, in PySCF (16 atoms): 328 s on 16 vCPUs (AMD EPYC).", "relaxation of the lowest candidates by B3LYP-D4 in C-PCM water, in PySCF, 4 runs (3 to 13 atoms): 17 to 150 s each on 4 vCPUs (AMD EPYC).", "vibrations by B3LYP-D4 in C-PCM water, in PySCF, 4 runs (3 to 13 atoms): 7 to 174 s each on 4 vCPUs (AMD EPYC, Intel Xeon).", "search by a learned potential (OrbMol-v2) plus a model of solvation, 2 runs (3 to 8 atoms): 10 to 172 s each on 4 vCPUs (AMD EPYC).", "def2-TZVPD single points in PySCF, in four functionals in SMD water, and in ωB97M-V also in C-PCM and a vacuum, 5 runs (3 to 16 atoms): 18 to 558 s each on 4 vCPUs (AMD EPYC)."]}